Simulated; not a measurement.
{"formula": "Mn2Ti3Sb(PO4)6", "space_group": "R3", "property": "orbital make-up of the electronic states", "method": {"name": "r²SCAN+U (U = 1.7 eV on Mn and 1.4 eV on Ti), with Löwdin's projections of the states", "program": "our DFT code", "known_error": "In our tests on eleven compounds of Cr to Ni, VASP's U, which acts on other orbitals than our DFT code's, gave the d states 1 to 9 points more of the valence edge, in one made the lowest empty state another band's, and moved the d states' centre up by up to 0.4 eV and the anion's p down by up to 0.6 in the five where those were compared, while another choice of orbitals often changes a share by 10 to 60% of itself."}, "notes": ["Our DFT code projects the states on free atoms' orbitals, made orthogonal by Löwdin's method, and our own script averages over energy, so counts and shares are approximate.", "A shell's centre is the mean energy of the middle 80% of its filled states, over all its element's atoms, and its marks are the means around their 10% and 90% points. Its count includes its share of the bonds, so a formally empty shell has one too.", "What a shell has below the lowest energy that is counted, as in the 2s bands of N, O and F, is left out, so its count can be short.", "Energies are from the valence-band top, and states are counted down to −12 eV, or −17 for Sb 5s. A shell may have gaps between its marks, so its centre is a mean and needn't be a level. Weight in a distant band can pull a mark far out, and the centre too.", "The U lowers the filled states of the shell that it acts on and raises the empty ones, so these figures depend on its size.", "The shares of the highest filled and the lowest empty state are means over any states that are degenerate with them. Those within 0.3 eV can differ, since a flatter band nearby can outweigh that state.", "The rest of the states lies in shells that aren't named, such as most elements' outer s, or in no orbital, as between the atoms. Most metals' empty p shells aren't projected on, so their neighbours' counts and shares take in part of that weight.", "These states are calculated without spin–orbit coupling, which would split Sb 5p.", "The remaining notes are on the crystal's structure and ground state.", "In our tests on oxides, the gap in r²SCAN with a U missed measured ones by 0.5 eV on average, and was about as often too wide as too narrow.", "r²SCAN+U can choose the wrong magnetic order, or give one to a crystal that really has none."], "caution": "The crystal's structure or ground state is in some doubt; see the notes after the results.", "structure": {"cell": {"a": 8.733, "c": 20.617}, "sites": [["Mn", "3a", 0, 0, 0.0018], ["Mn", "3a", 0, 0, 0.503], ["Ti", "3a", 0, 0, 0.1448], ["Ti", "3a", 0, 0, 0.3512], ["Ti", "3a", 0, 0, 0.6561], ["Sb", "3a", 0, 0, 0.849], ["P", "9b", -0.0055, 0.3094, 0.756], ["P", "9b", 0.0061, 0.7043, 0.2499], ["O", "9b", -0.0181, 0.1737, 0.7042], ["O", "9b", -0.0097, 0.1616, 0.4167], ["O", "9b", 0.0198, 0.8312, 0.925], ["O", "9b", 0.0123, 0.8183, 0.3076], ["O", "9b", 0.09, 0.4058, 0.4911], ["O", "9b", 0.118, 0.6543, 0.8537], ["O", "9b", 0.1679, 0.4814, 0.7424], ["O", "9b", 0.1681, 0.6768, 0.2529]], "relaxed_in": "r²SCAN+U (U = 1.7 eV on Mn and 1.4 eV on Ti)", "starting_structure": "a calculated one from the Materials Project"}, "values": {"filled_shells": {"Mn 3d": {"electrons_per_atom": 5.1, "centre_eV": -3.7, "lower_mark_eV": -6.0, "upper_mark_eV": -1.9}, "Ti 3d": {"electrons_per_atom": 1.9, "centre_eV": -5.29, "lower_mark_eV": -9.1, "upper_mark_eV": -0.4}, "Sb 5s": {"electrons_per_atom": 1.8, "centre_eV": -6.67, "lower_mark_eV": -11.6, "upper_mark_eV": -0.9}, "Sb 5p": {"electrons_per_atom": 1.3, "centre_eV": -6.39, "lower_mark_eV": -9.3, "upper_mark_eV": -2.7}, "P 3p": {"electrons_per_atom": 1.0, "centre_eV": -7.27, "lower_mark_eV": -8.6, "upper_mark_eV": -4.5}, "O 2p": {"electrons_per_atom": 5.0, "centre_eV": -5.06, "lower_mark_eV": -8.7, "upper_mark_eV": -2.7}}, "shares_within_0.3_eV_of_the_valence_band_top_percent": {"Ti 3d": 85, "O 2p": 9, "P 3p": 1, "Mn 3d": 1, "the rest": 4}, "shares_within_0.3_eV_of_the_conduction_band_bottom_percent": {"Ti 3d": 81, "O 2p": 14, "P 3p": 2, "the rest": 4}, "shares_of_the_highest_filled_state_percent": {"Ti 3d": 85, "O 2p": 10, "Mn 3d": 1, "the rest": 4}, "shares_of_the_lowest_empty_state_percent": {"Ti 3d": 81, "O 2p": 13, "P 3p": 1, "Mn 3d": 1, "the rest": 4}, "other_spins_edge_below_the_valence_band_top_eV": 0.86, "other_spins_edge_above_the_conduction_band_bottom_eV": 0.01, "top_and_bottom_have_opposite_spins": true}, "ground_state": {"method": "r²SCAN+U", "program": "our DFT code", "energy_above_hull_meV_per_atom": 46, "magnetic_order": "ferrimagnetic", "kind_of_order_is_decided_in_this_method": false}, "notes_on_the_results": {"notes": ["The remaining notes are on the crystal's structure and ground state.", "The crystal's relaxation moved far from the starting structure.", "The magnetic order is undecided, since the lowest states are too close to rank with confidence.", "The electrons with a U may settle in several states, and this is the lowest that a search found in this cell."]}, "run_times": {"this_property": ["Our DFT code, r²SCAN+U single point with density of states (36 atoms, 4×4×4 k-mesh, 8×8×8 k-mesh for the density of states, spin-polarised): 4.0 min on 16 vCPUs (AMD EPYC)."]}}